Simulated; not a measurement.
{"series": "Responses to fields and strains: ZrO2 with 2n La on cation sites and n anion vacancies, in a cell of 32 formula units, with the dopants in quasi-random arrangement 2, stress-free", "what_changes": "the number n", "about": "These values are gathered from the members' own records, and the series may have further members that aren't given here. A pair of members is compared in the methods that have both. The methods disagree on it if two put it in opposite orders, each by more than any stated margin, and it's otherwise too close to tell if one is within that margin. Signs are counted likewise. A percentage is null where the mean size is within the margin. Agreement between methods doesn't show that they're right.", "quantities": [{"quantity": "the polar phase's mean static permittivity", "methods_and_checks": ["DFT, for one domain at 0 K, from structures that the learned potential PET-MAD proposed. Each functional has its own relaxations. Against measurements, the static permittivity of stress-free cells in r²SCAN+rVV10 had errors of −31 to +145% (8 values) in HfO2 and its alloys and −11 to +27% (6 values) in ZrO2 and its alloys."], "members": [{"member": "n = 0 (Zr32O64)", "r²SCAN+rVV10": 25.0, "r²SCAN": 25.8, "PBEsol": 26.4, "LDA": 24.5, "HSE06": 24.8}, {"member": "n = 1 (Zr30La2O63)", "note": "In every method the polar cell lies 26 to 30% of the way from the pure phase to the tetragonal phase, so its piezoelectric constants can be far from an undistorted one's.", "r²SCAN+rVV10": 32.1, "r²SCAN": 31.8, "PBEsol": 33.4, "HSE06": 29.9}, {"member": "n = 2 (Zr28La4O62)", "note": "In every method the polar cell lies 26 to 27% of the way from the pure phase to the antipolar phase, so its piezoelectric constants can be far from an undistorted one's.", "r²SCAN+rVV10": 30.2, "r²SCAN": 31.0, "PBEsol": 33.3, "HSE06": 30.2}], "agreement": {"margin": 0.3, "all methods": {"on_each_member's_sign": {"agree": 3, "disagree": 0}, "on_each_pair's_order": {"agree": 2, "disagree": 0, "too_close_to_tell": 1}}, "r²SCAN against r²SCAN+rVV10": {"on_each_member's_sign": {"agree": 3, "disagree": 0}, "on_each_pair's_order": {"agree": 3, "disagree": 0}, "mean_difference": 0.433, "mean_absolute_difference_as_percent_of_the_mean_size": 2.2, "mean_absolute_difference_in_changes_between_members_as_percent_of_their_mean_size": 15.5}, "PBEsol against r²SCAN+rVV10": {"on_each_member's_sign": {"agree": 3, "disagree": 0}, "on_each_pair's_order": {"agree": 2, "disagree": 0, "too_close_to_tell": 1}, "mean_difference": 1.93, "mean_absolute_difference_as_percent_of_the_mean_size": 6.6, "mean_absolute_difference_in_changes_between_members_as_percent_of_their_mean_size": 25.4}, "HSE06 against r²SCAN+rVV10": {"on_each_member's_sign": {"agree": 3, "disagree": 0}, "on_each_pair's_order": {"agree": 2, "disagree": 0, "too_close_to_tell": 1}, "mean_difference": -0.8, "mean_absolute_difference_as_percent_of_the_mean_size": 2.7, "mean_absolute_difference_in_changes_between_members_as_percent_of_their_mean_size": 31.0}}}, {"quantity": "the polar phase's e33, in C/m²", "methods_and_checks": ["DFT, for one domain at 0 K, from structures that the learned potential PET-MAD proposed. Each functional has its own relaxations. Signs are for an axis along the polarisation, as counted from the fluorite structure. This quantity wasn't checked against measurements in HfO2 or ZrO2."], "members": [{"member": "n = 0 (Zr32O64)", "r²SCAN+rVV10": -1.66, "r²SCAN": -1.48, "PBEsol": -1.56, "LDA": -1.78, "HSE06": -1.41}, {"member": "n = 1 (Zr30La2O63)", "note": "In every method the polar cell lies 26 to 30% of the way from the pure phase to the tetragonal phase, so its piezoelectric constants can be far from an undistorted one's.", "r²SCAN+rVV10": -0.86, "r²SCAN": -0.71, "PBEsol": -0.61, "HSE06": -0.55}, {"member": "n = 2 (Zr28La4O62)", "note": "In every method the polar cell lies 26 to 27% of the way from the pure phase to the antipolar phase, so its piezoelectric constants can be far from an undistorted one's.", "r²SCAN": -0.75, "PBEsol": -0.68, "HSE06": -0.54}]}, {"quantity": "the polar phase's d33 with its plane clamped, in pm/V", "methods_and_checks": ["DFT, for one domain at 0 K, from structures that the learned potential PET-MAD proposed. Each functional has its own relaxations. Signs are for an axis along the polarisation, as counted from the fluorite structure. This quantity wasn't checked against measurements in HfO2 or ZrO2."], "members": [{"member": "n = 0 (Zr32O64)", "r²SCAN+rVV10": -4.43, "r²SCAN": -3.9, "PBEsol": -4.29, "LDA": -4.76, "HSE06": -3.56}, {"member": "n = 1 (Zr30La2O63)", "note": "In every method the polar cell lies 26 to 30% of the way from the pure phase to the tetragonal phase, so its piezoelectric constants can be far from an undistorted one's.", "r²SCAN+rVV10": -2.2, "r²SCAN": -1.83, "PBEsol": -1.58, "HSE06": -1.34}, {"member": "n = 2 (Zr28La4O62)", "note": "In every method the polar cell lies 26 to 27% of the way from the pure phase to the antipolar phase, so its piezoelectric constants can be far from an undistorted one's.", "r²SCAN": -2.26, "PBEsol": -2.09, "HSE06": -1.57}]}, {"quantity": "the tetragonal phase's mean static permittivity", "methods_and_checks": ["DFT, for one domain at 0 K, from structures that the learned potential PET-MAD proposed. Each functional has its own relaxations. Against measurements, the static permittivity of stress-free cells in r²SCAN+rVV10 had errors of −31 to +145% (8 values) in HfO2 and its alloys and −11 to +27% (6 values) in ZrO2 and its alloys."], "members": [{"member": "n = 0 (Zr32O64)", "r²SCAN+rVV10": 48.7, "r²SCAN": 56.8, "PBEsol": 51.5, "LDA": 40.2, "HSE06": 52.3}, {"member": "n = 1 (Zr30La2O63)", "r²SCAN+rVV10": 53.2, "r²SCAN": 67.3, "PBEsol": 61.2, "LDA": 46.6, "HSE06": 65.7}, {"member": "n = 2 (Zr28La4O62)", "note": "In every method the tetragonal cell has distorted with the cell's own period, and only 29 to 43% of the Hf and Zr that could have eight bonds keep them. That can halve its permittivity.", "r²SCAN+rVV10": 31.0, "r²SCAN": 33.4, "PBEsol": 32.8, "LDA": 30.0, "HSE06": 32.6}], "agreement": {"margin": 0.5, "all methods": {"on_each_member's_sign": {"agree": 3, "disagree": 0}, "on_each_pair's_order": {"agree": 3, "disagree": 0}}, "r²SCAN against r²SCAN+rVV10": {"on_each_member's_sign": {"agree": 3, "disagree": 0}, "on_each_pair's_order": {"agree": 3, "disagree": 0}, "mean_difference": 8.2, "mean_absolute_difference_as_percent_of_the_mean_size": 18.5, "mean_absolute_difference_in_changes_between_members_as_percent_of_their_mean_size": 52.7}, "PBEsol against r²SCAN+rVV10": {"on_each_member's_sign": {"agree": 3, "disagree": 0}, "on_each_pair's_order": {"agree": 3, "disagree": 0}, "mean_difference": 4.2, "mean_absolute_difference_as_percent_of_the_mean_size": 9.5, "mean_absolute_difference_in_changes_between_members_as_percent_of_their_mean_size": 27.9}, "LDA against r²SCAN+rVV10": {"on_each_member's_sign": {"agree": 3, "disagree": 0}, "on_each_pair's_order": {"agree": 3, "disagree": 0}, "mean_difference": -5.37, "mean_absolute_difference_as_percent_of_the_mean_size": 12.1, "mean_absolute_difference_in_changes_between_members_as_percent_of_their_mean_size": 33.8}, "HSE06 against r²SCAN+rVV10": {"on_each_member's_sign": {"agree": 3, "disagree": 0}, "on_each_pair's_order": {"agree": 3, "disagree": 0}, "mean_difference": 5.9, "mean_absolute_difference_as_percent_of_the_mean_size": 13.3, "mean_absolute_difference_in_changes_between_members_as_percent_of_their_mean_size": 49.1}}}, {"quantity": "the monoclinic phase's mean static permittivity", "methods_and_checks": ["DFT, for one domain at 0 K, from structures that the learned potential PET-MAD proposed. Each functional has its own relaxations. Against measurements, the static permittivity of stress-free cells in r²SCAN+rVV10 had errors of −31 to +145% (8 values) in HfO2 and its alloys and −11 to +27% (6 values) in ZrO2 and its alloys."], "members": [{"member": "n = 0 (Zr32O64)", "r²SCAN+rVV10": 19.8, "r²SCAN": 20.1, "PBEsol": 20.6, "LDA": 19.5, "HSE06": 19.2}, {"member": "n = 1 (Zr30La2O63)", "r²SCAN+rVV10": 20.4, "r²SCAN": 20.8, "PBEsol": 21.2, "LDA": 20.0, "HSE06": 20.0}, {"member": "n = 2 (Zr28La4O62)", "note": "In r²SCAN and LDA the monoclinic cell lies 25% of the way from the pure phase to the tetragonal phase, so its permittivity can be far from an undistorted one's.", "r²SCAN+rVV10": 23.3, "r²SCAN": 23.4, "PBEsol": 23.6, "LDA": 22.3, "HSE06": 22.6}], "agreement": {"margin": 0.2, "all methods": {"on_each_member's_sign": {"agree": 3, "disagree": 0}, "on_each_pair's_order": {"agree": 3, "disagree": 0}}, "r²SCAN against r²SCAN+rVV10": {"on_each_member's_sign": {"agree": 3, "disagree": 0}, "on_each_pair's_order": {"agree": 3, "disagree": 0}, "mean_difference": 0.267, "mean_absolute_difference_as_percent_of_the_mean_size": 1.3, "mean_absolute_difference_in_changes_between_members_as_percent_of_their_mean_size": 8.6}, "PBEsol against r²SCAN+rVV10": {"on_each_member's_sign": {"agree": 3, "disagree": 0}, "on_each_pair's_order": {"agree": 3, "disagree": 0}, "mean_difference": 0.633, "mean_absolute_difference_as_percent_of_the_mean_size": 3.0, "mean_absolute_difference_in_changes_between_members_as_percent_of_their_mean_size": 14.3}, "LDA against r²SCAN+rVV10": {"on_each_member's_sign": {"agree": 3, "disagree": 0}, "on_each_pair's_order": {"agree": 3, "disagree": 0}, "mean_difference": -0.567, "mean_absolute_difference_as_percent_of_the_mean_size": 2.7, "mean_absolute_difference_in_changes_between_members_as_percent_of_their_mean_size": 20.0}, "HSE06 against r²SCAN+rVV10": {"on_each_member's_sign": {"agree": 3, "disagree": 0}, "on_each_pair's_order": {"agree": 3, "disagree": 0}, "mean_difference": -0.567, "mean_absolute_difference_as_percent_of_the_mean_size": 2.7, "mean_absolute_difference_in_changes_between_members_as_percent_of_their_mean_size": 8.6}}}]}